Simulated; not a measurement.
{"formula": "KMgF3", "space_group": "Pm-3m", "property": "relaxed structure and ground state", "method": {"name": "vdW-DF-cx", "program": "VASP 6.6.1", "in_general": "The crystal is relaxed with density functional theory in VASP, a plane-wave PAW code, using vdW-DF-cx, a nonlocal van der Waals functional, with spin. DFT starts from a learned potential's guess (PET-MAD or PET-OMat) where that lies near the starting structure, and from the starting structure too where the guess goes far. A few collinear magnetic orders are tried wherever a moment survives, and the relaxation keeps the starting symmetry unless such an order lowers it. All this is at 0 K, for perfectly ordered crystals, without zero-point energy, spin–orbit coupling or a Hubbard U. VASP gives the energies, forces and stresses, and our own optimiser moves the atoms and the cell, with the stress corrected for the finite cutoff."}, "values": {"volume_Å3_per_atom": 12.93, "density_g_per_cm3": 3.09, "formation_energy_eV_per_atom": -3.386, "band_gap_eV": 7.31, "least_direct_gap_eV": 7.62, "magnetic_order": "none"}, "structure": {"cell": {"a": 4.014}, "sites": [["K", "1a", 0, 0, 0], ["Mg", "1b", 0.5, 0.5, 0.5], ["F", "3c", 0, 0.5, 0.5]], "relaxed_in": "vdW-DF-cx", "starting_structure": "a measured one from the Crystallography Open Database", "before_relaxation": {"space_group": "Pm-3m", "cell": {"a": 3.99}, "sites": [["K", "1a", 0, 0, 0], ["Mg", "1b", 0.5, 0.5, 0.5], ["F", "3c", 0, 0.5, 0.5]]}}, "measured": ["Measured at an unlisted temperature: a = 3.990 Å (Chakhmouradian et al., Physics and Chemistry of Minerals, 2001; COD 9006966). The relaxed volume is 1.8% larger."], "notes_on_the_results": {"notes": ["Relaxed KMgF₃: space group Pm-3m, 5 atoms in the primitive cell, 12.93 Å³ per atom, 3.09 g/cm³", "Neighbours: K has 12 F at 2.84 Å [KF₁₂ cuboctahedron]. Mg has 6 F at 2.01 Å [MgF₆ octahedron]. F has 2 Mg at 2.01 Å (180° apart) and 4 K at 2.84 Å. The shortest K–Mg distance is 3.48 Å.", "Formation energy: −3.386 eV per atom, from bcc K (space group Im-3m), hcp Mg (space group P6_3/mmc) and F₂ molecules.", "Magnetism: no moments survive from a start with parallel spins.", "Band gap (vdW-DF-cx): 7.31 eV, indirect, from R to Γ. The least direct gap is 7.62 eV, at Γ."]}, "run_times": {"this_calculation": ["VASP, vdW-DF-cx single point, 2 runs (5 atoms): 19 s (5×5×5 k-mesh, spin-polarised, light settings) and 21 s (500 k-points) on 16 vCPUs (Intel Xeon).", "The learned potential PET-OMat, finite-difference Hessian to precondition DFT's relaxation (5 atoms): 9 s on 4 vCPUs (Intel Xeon).", "VASP, vdW-DF-cx relaxation (5 atoms, 5×5×5 k-mesh, 2 steps): 18 s on 16 vCPUs (Intel Xeon).", "VASP, vdW-DF-cx single point with band energies (5 atoms, 128 k-points, bands at 49 k-points): 28 s on 16 vCPUs (Intel Xeon).", "Together these used 24 vCPU-minutes."]}}